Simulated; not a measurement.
{"material": "A free film of polar orthorhombic (Pmn2₁) HfO2 with (110) faces, 4 layers of cations thick, at its crystal's own lattice, bare", "series": ["A free film of HfO2 with faces that come from the fluorite cube's {111}, 4 layers of cations thick, at its crystal's own lattice, bare. What changes is the phase and its face.", "A free film of polar orthorhombic (Pmn2₁) HfO2 with (110) faces, at its crystal's own lattice, bare. What changes is the thickness."], "method": "Plane-wave PAW DFT in VASP 6.6.1, with static nuclei and a 600 eV cutoff, on a neutral periodic film of Hf16O32 with 14 Å of vacuum and a dipole correction. It was cut from the crystal's r²SCAN+rVV10 structure (indexed on a cell of 3.406, 5.131 and 3.787 Å at 90.0°, 90.0° and 90.0°), with a face of 7.230 × 7.230 Å at 63.2°. Energies are on a 1×2 k-mesh that is shifted off Γ. Levels are on a 2×2 one with Γ, which can miss a band's edge, and so are HSE06's energies, as differences from r²SCAN+rVV10's. One-shot HSE06 is HSE06's energy and levels on r²SCAN+rVV10's orbitals, without self-consistency. There is no vibrational energy, substrate or electrode. The learned potential PET-MAD, with an electrostatic term of ours, relaxed 267 arrangements of a face on 1 cut between the layers of cations, with the inside held, and then 24 whole films. It also relaxed 1 start made from the forms that like films take at another thickness or strain, in a smaller cell or in a like compound. With steps from PET-MAD, r²SCAN+rVV10 relaxed 3 structures, and this is the lowest that keeps the phase. The others ended +0.12 and +0.24 eV from it. No larger cell was searched, and no other phase unless this film or a like one fell into it. Every atom was free, with no symmetry. The other functionals' values are single points on that structure and on its crystal's. By our own marks, a film keeps its phase if at most a twentieth of its middle layers' bonds break, as few are new, and as vectors they lie within 0.35 Å of the crystal's on average. A bond that moves by over 1.2 Å counts as broken.", "known_errors": ["r²SCAN+rVV10's bare surface energies, as means over Wulff shapes, against 17 measured on oxides, nearly all by calorimetry on powders: 28% off on average (our mark is 25%), and 7 are too large in size; the changes between them are 79% off (mark 50%), and 37 of 49 go the right way. This missed our marks. The measurements disagree too: monoclinic ZrO2 has 3.45 J/m² by its heat of solution (Radha et al., 2009), and 1.93 by that of adsorbing water (Drazin and Castro, 2015).", "r²SCAN+rVV10's shifts of the outer atoms, against 18 from diffraction on TiO2, Al2O3, MgO and ZnO: 64% off on average (our mark is 40%), and 12 are too large in size; 16 of 18 have the right sign. This missed our marks.", "The crystals' ionisation energies in HSE06, one-shot or self-consistent, against 9 from photoemission on oxides and GaN: 7% off on average (our mark is 10%), and 3 are too large in size; the changes between them are 71% off (mark 50%), and 24 of 27 go the right way. This missed our marks.", "A search with twice the effort, from another seed, found a lower form, by over 0.02 J/m², in 0 of 40 bare films that keep their phase. The largest gain was 0.00 J/m², or 0% of their mean surface energy.", "The records give the forms so found, but a film with no such start may have missed as much.", "In PBEsol, Quantum ESPRESSO's energies for each area differ from VASP's by 1.1% on average, in 82 of our bare films.", "On average over the 348 of our bare HfO2 films that had both, one-shot HSE06 differs from self-consistent HSE06 by 0.3% in the energy for each area, +0.05 eV (+0.6%) in the ionisation energy and +0.13 eV (+2.5%) in the gap.", "Another code, our DFT code, with its own PAW files, puts the polar, antipolar and tetragonal crystals' r²SCAN+rVV10 energies over the monoclinic's within 2.1 meV per cation of VASP's, and within 3.5%."], "thickness_at_the_crystal's_density_nm": 1.14, "r²SCAN+rVV10_phase": "Of the 84 bonds that its middle has as cut, it has broken 0, and it has made 0 new. As vectors they lie 0.05 Å from the crystal's. The coordination there is 6.7. So it keeps its phase.", "energies": {"about": "The film's energy over that of its crystal, for the area of its two faces, so it's their mean.", "surface_energy_J_per_m2": {"r²SCAN+rVV10": 1.658, "r²SCAN": 1.414, "PBEsol": 1.337, "LDA": 1.58, "one-shot HSE06": 1.293, "HSE06": 1.29, "spread_as_percent_of_the_main_value": 22}, "the_compound's_usual_phase": "monoclinic (P2₁/c)", "the_film's_energy_over_that_phase's_crystal_meV_per_cation": {"r²SCAN+rVV10": 713.5, "r²SCAN": 639.5, "PBEsol": 601.9, "LDA": 676.0, "one-shot HSE06": 606.8, "HSE06": 605.1}, "its_own_crystal's_part_of_that_meV_per_cation": {"r²SCAN+rVV10": 109.9, "r²SCAN": 125.0, "PBEsol": 115.1, "LDA": 101.0, "one-shot HSE06": 136.2, "HSE06": 135.6}}, "r²SCAN+rVV10_stress": {"about": "The film's stress beyond its crystal's, as the mean of its two faces. It's positive where a face would shrink, and x is along the cell's first axis.", "surface_stress_N_per_m": {"xx": 5.13, "yy": 4.42, "xy": 0.69}}, "r²SCAN+rVV10_polarisation": {"cations'_mean_shift_against_the_anions_along_x_y_and_the_normal_A": {"in_the_crystal": [0.164, -0.267, 0.0], "in_the_film's_middle": [0.17, -0.276, 0.0]}, "about_that_shift": "The film's is the crystal's, plus the mean change in each middle cation's offset from the centre of the 8 anions that are its nearest in the unstrained crystal.", "that_shift_in_the_middle_along_the_crystal's_as_percent_of_it": 103}, "levels_eV": {"the_top's_vacuum_over_the_bottom's": {"r²SCAN+rVV10": 0.0, "r²SCAN": 0.0, "PBEsol": 0.0, "LDA": -0.01, "HSE06": 0.0}, "about_the_edges": "Against the vacuum beside each face. The film's own edges are its last filled and first empty levels, wherever in the film they lie. The crystal's edges are those of the bulk, placed by the mean potential at the middle layers' cations, so they leave out surface states and confinement.", "the_film's_own_edges": {"r²SCAN+rVV10": {"top": {"ionisation_energy": 6.85, "electron_affinity": 2.78}, "bottom": {"ionisation_energy": 6.85, "electron_affinity": 2.79}, "gap": 4.07}, "one-shot HSE06": {"top": {"ionisation_energy": 7.6, "electron_affinity": 2.31}, "bottom": {"ionisation_energy": 7.6, "electron_affinity": 2.31}, "gap": 5.29}, "HSE06": {"top": {"ionisation_energy": 7.53, "electron_affinity": 2.34}, "bottom": {"ionisation_energy": 7.53, "electron_affinity": 2.34}, "gap": 5.19}}, "the_crystal's_edges": {"r²SCAN+rVV10": {"top": {"ionisation_energy": 7.17, "electron_affinity": 2.9}, "bottom": {"ionisation_energy": 7.17, "electron_affinity": 2.9}, "gap": 4.27}, "one-shot HSE06": {"top": {"ionisation_energy": 7.93, "electron_affinity": 2.42}, "bottom": {"ionisation_energy": 7.93, "electron_affinity": 2.42}, "gap": 5.51}, "HSE06": {"top": {"ionisation_energy": 7.87, "electron_affinity": 2.44}, "bottom": {"ionisation_energy": 7.88, "electron_affinity": 2.45}, "gap": 5.43}}}, "r²SCAN+rVV10_structure": {"about": "Coordinations are Hoppe's effective ones, with their weighted bond lengths. An anion's charge is Bader's, with its hydrogens'. A face's anions are those down to 1.2 Å under its outer layer of cations.", "space_group_within_0.05_A": "P2_1", "its_cut_leaves_two_like_faces": true, "the_crystal": {"coordination": 6.7, "bond_A": 2.128, "bader_charge_e": 2.66, "anions": ["4 O on 3 cations at 2.09 Å, -1.32 e", "4 O on 4 cations at 2.19 Å, -1.34 e"]}, "layers_of_cations_from_the_top": {"coordination": [5.7, 6.7, 6.7, 5.6], "bond_A": [2.114, 2.127, 2.127, 2.114], "bader_charge_e": [2.64, 2.66, 2.66, 2.64]}, "spacings_between_them_A": [2.804, 2.845, 2.804], "their_changes_from_the_crystal's_percent": [-1.2, 0.3, -1.2], "each_face's_anions_and_any_foreign_ones_inside": {"top": ["2 O on 2 cations at 2.03 Å, -1.29 e", "4 O on 3 cations at 2.14 Å, -1.34 e", "2 O on 4 cations at 2.19 Å, -1.34 e"], "bottom": ["2 O on 2 cations at 2.03 Å, -1.29 e", "4 O on 3 cations at 2.14 Å, -1.34 e", "2 O on 4 cations at 2.19 Å, -1.34 e"]}, "cell_A": [[7.23, 0.0, 0.0], [3.262, 6.452, 0.0], [0.0, 0.0, 24.3]], "fractional_positions": {"O": "0.1971 0.3624 0.7112; 0.6971 0.8624 0.7112; 0.8091 0.3154 0.6993; 0.3091 0.8154 0.6993; 0.4637 0.4446 0.6504; 0.9637 0.9446 0.6504; 0.9221 0.5729 0.6365; 0.4221 0.0729 0.6365; 0.0525 0.1952 0.5959; 0.5525 0.6952 0.5959; 0.6762 0.1547 0.5820; 0.1762 0.6547 0.5820; 0.8108 0.7952 0.5354; 0.3108 0.2952 0.5354; 0.2739 0.9140 0.5212; 0.7739 0.4140 0.5212; 0.9011 0.0413 0.4789; 0.4011 0.5413 0.4789; 0.5200 0.0043 0.4646; 0.0200 0.5043 0.4646; 0.1605 0.1389 0.4181; 0.6605 0.6389 0.4181; 0.1199 0.7627 0.4041; 0.6199 0.2627 0.4041; 0.2422 0.3931 0.3635; 0.7422 0.8931 0.3635; 0.8706 0.3515 0.3497; 0.3706 0.8515 0.3497; 0.4997 0.5062 0.3007; 0.9997 0.0062 0.3007; 0.4527 0.1182 0.2888; 0.9527 0.6182 0.2888", "Hf": "0.1378 0.1402 0.6767; 0.6378 0.6402 0.6767; 0.6623 0.1248 0.6711; 0.1623 0.6248 0.6711; 0.4937 0.4661 0.5604; 0.9937 0.9661 0.5604; 0.9978 0.4784 0.5568; 0.4978 0.9784 0.5568; 0.8367 0.8174 0.4433; 0.3367 0.3174 0.4433; 0.3490 0.8215 0.4397; 0.8490 0.3215 0.4397; 0.1904 0.1529 0.3289; 0.6904 0.6529 0.3289; 0.6750 0.1774 0.3233; 0.1750 0.6774 0.3233"}}, "run_times": ["a crystal's r²SCAN+rVV10 relaxation in VASP, with steps from PET-MAD (12 atoms): 437 s on 8 vCPUs (AMD EPYC).", "a search of the faces with the learned potential PET-MAD, 2 runs (48 atoms): 252 to 276 s each on 16 vCPUs (AMD EPYC).", "a film's r²SCAN+rVV10 relaxation in VASP, with steps from PET-MAD, 3 runs (48 atoms): 533 to 877 s each on 16 vCPUs (AMD EPYC).", "relaxations with the learned potential PET-MAD (48 atoms): 33 s on 8 vCPUs (AMD EPYC).", "a film's single points in VASP, in r²SCAN+rVV10, r²SCAN, PBEsol and the LDA, with Bader's charges by critic2 (48 atoms): 1,106 s on 16 vCPUs (AMD EPYC).", "a film's one-shot HSE06 single point in VASP, after one in r²SCAN+rVV10 (48 atoms): 804 s on 16 vCPUs (Intel Xeon).", "a film's HSE06 single point in VASP, after one in r²SCAN+rVV10 (48 atoms): 4,279 s on 32 vCPUs (AMD EPYC).", "a crystal's single points in VASP, in r²SCAN+rVV10, r²SCAN, PBEsol and the LDA, with Bader's charges by critic2, 2 runs (12 atoms): 237 to 302 s each on 8 vCPUs (AMD EPYC).", "a crystal's one-shot HSE06 single point in VASP, after one in r²SCAN+rVV10, 3 runs (12 atoms): 135 to 234 s each on 8 vCPUs (AMD EPYC).", "a crystal's HSE06 single point in VASP, after one in r²SCAN+rVV10, 3 runs (12 atoms): 583 to 1,073 s each on 32 vCPUs (AMD EPYC).", "a crystal's r²SCAN+rVV10 relaxation in VASP, with steps from PET-MAD (12 atoms): 473 s on 16 vCPUs (AMD EPYC).", "a crystal's single points in VASP, in r²SCAN+rVV10, r²SCAN, PBEsol and the LDA, with Bader's charges by critic2 (12 atoms): 176 s on 16 vCPUs (AMD EPYC)."]}